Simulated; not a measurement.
{"formula": "Ag2AlBSe4", "space_group": "I-4", "property": "point defect", "of": {"defect": "Si on B's site"}, "method": {"name": "DD-RSH-CAM supercell at one k-point, with the atoms held where r²SCAN left them after a search in PBEsol, and corrected for its size", "program": "VASP 6.6.1, with our DFT code for the band gap and the permittivities, and pydefect 0.10.1 for the correction", "known_error": "Seventeen donors' levels were 0.19 eV from measured ones on average, but the six deeper than 0.1 eV were 0.4 off and the worst 1.7."}, "notes": ["Charges from +1 to −3 were calculated, in a supercell of 48 atoms whose images lie 10.6 Å apart. There, at one mean-value k-point, away from Γ, VASP relaxed 20 defect structures with PBEsol, and then, with r²SCAN, the best at each charge that the defect held. A relaxation stops, often at its first step in the second functional, once it is predicted to gain under 4 meV more in the first or 8 meV in the second, and that gain is counted. One that runs out of steps may have up to 50 meV left. The size correction (after Kumagai and Oba) uses a static permittivity of 8.7 to 9.8 by axis.", "Only the nearest neighbours are listed, so longer bonds may be left out.", "The remaining notes are on the crystal's structure and ground state.", "r²SCAN puts Cu's and Ag's filled d levels too high, so such a compound's gap is typically 0.6 to 1.1 eV too narrow, and can close."], "caution": "Some of these results are doubtful; see the notes after them.", "structure": {"cell": {"a": 5.87, "c": 10.145}, "sites": [["Ag", "2a", 0, 0, 0], ["Ag", "2c", 0, 0.5, 0.25], ["Al", "2b", 0, 0, 0.5], ["B", "2d", 0, 0.5, 0.75], ["Se", "8g", 0.191, 0.2773, 0.635]], "relaxed_in": "r²SCAN", "starting_structure": "a calculated one from the Alexandria database"}, "values": {"host_band_gap_eV": 2.79, "stable_charges": [1, -1], "transition_levels": [{"charges": "+1/-1", "above_valence_band_eV": 2.31, "below_conduction_band_eV": 0.48}]}, "ground_state": {"method": "r²SCAN", "program": "our DFT code", "energy_above_hull_meV_per_atom": 37, "magnetic_order": "none"}, "notes_on_the_results": {"notes": ["VASP then ran DD-RSH-CAM on six of the defect's structures and on the perfect cell, with the atoms held. Those are the states that were stable in r²SCAN or might become so, and the hybrid hasn't tested any other charge. The valence-band top is the perfect cell's highest level, moved by r²SCAN's step from its k-point to the true top, and the gap of 2.8 eV is DD-RSH-CAM's by our DFT code. DD-RSH-CAM's share of exact exchange falls from 100% at short range to 14% at long range, which is the inverse of the crystal's electronic permittivity, and is half way between at 0.4 Å.", "As the Fermi level rises through the gap, the defect's charge goes from +1 to −1. (+1/−1) lies 2.31 eV above the valence-band top and 0.48 eV below the conduction-band bottom. It takes more than one electron at once (negative U), and there the charge 0 lies 0.37 eV higher.", "Counting from the valence-band top, the study from r²SCAN's energies, in HSE06's gap of 2.4 eV, has (+1/−1) at 1.93 eV. That puts (+1/−1) 0.43 eV below HSE06's conduction-band bottom.", "At a charge of +1, it has 4 Se at 2.26 Å, where B had 4 Se at 2.08 Å. At a charge of −1, it has 3 Se at 2.39 to 2.43 Å and 2 Ag at 2.66 to 2.71 Å, where B had 4 Se at 2.08 Å (of which 1 Se is now 3.86 Å away), and lies 1.7 Å off the site.", "At a charge of −3 at least one starting structure didn't settle, or rearranged the whole cell, and is left out."]}, "run_times": {"this_property": ["Our DFT code, r²SCAN DFPT permittivity and Born charges with their ground state (8 atoms, 5×5×5 k-mesh, further k-points of its own for the field's response): 31 s on 16 vCPUs (AMD EPYC).", "Our DFT code, RPA@r²SCAN dielectric matrix at one q-point with its ground state (8 atoms, 4 k-points, 729 empty bands, 150 eV screening cutoff): 13 s on 16 vCPUs (AMD EPYC).", "Our DFT code, DD-RSH-CAM single point (8 atoms, 4×4×4 k-mesh): 37 s on 16 vCPUs (AMD EPYC).", "Our DFT code, DD-RSH-CAM's screened stand-in single point with band energies (8 atoms, 4×4×4 k-mesh, bands at 1 k-point): 51 s on 16 vCPUs (AMD EPYC).", "Our DFT code, r²SCAN single point (8 atoms, 4×4×4 k-mesh): 5 s on 4 vCPUs (AMD EPYC 9R45).", "Our DFT code, HSE06 single point with band energies (8 atoms, 4×4×4 k-mesh, bands at 1 k-point): 47 s on 16 vCPUs (AMD EPYC).", "Our DFT code, r²SCAN single point with band energies (8 atoms, 5×5×5 k-mesh, bands at 4 k-points): 10 s on 4 vCPUs (AMD EPYC).", "Our DFT code, r²SCAN DFPT Γ-point phonons, permittivity and Born charges with their ground state (8 atoms, 5×5×5 k-mesh, further k-points of its own for the field's response): 48 s on 16 vCPUs (AMD EPYC).", "pydefect, finite-size charge corrections, 32 runs: 2 to 3 s each on 4 vCPUs, summing to 77 s.", "Its runs, timed or not, include those on the perfect crystal, and the semilocal search for the defect's structures."]}}